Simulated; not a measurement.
{"formula": "Rb2CuBr2Cl2", "space_group": "Cmce", "property": "lattice thermal conductivity", "of": {"temperature_K": 300}, "method": {"name": "the phonons' Boltzmann equation with three-phonon, four-phonon and isotope scattering but none by spins, and wave-like tunnelling between branches, on forces from r²SCAN+rVV10", "program": "The DFT code, phono3py 4.13 and FourPhonon 1.3, with our own scripts for the force constants", "known_error": "In our test of r²SCAN near 300 K on 7 crystals with such strongly damped phonons, it was typically a factor of 1.4 from the measured value, and mostly too low. None of those was a metal or a magnet, or held hydrogen."}, "notes": ["The conductivity is a mean over directions, for the perfect lattice as it is at 0 K, whether or not that survives to this temperature.", "The force constants were fitted to the forces in 50 randomly displaced supercells, with Born charges found by perturbation theory with PBEsol+U, on the crystal as relaxed in that, with a U of 7 eV on Cu.", "The forces are those of the antiferromagnetic state that was calculated, at 0 K. Heat that the spins carry is left out, and so is their scattering of phonons. That scattering would lower the lattice's part, above all where the spins are disordered. In our test at 300 K, MnF₂, MnO and MnTe, and NiO and Fe₂O₃ with a U, came out at 0.7 to 1.4 times their measured conductivities, but Cr₂O₃ at 3.4 times.", "The strongest bonds set the cubic forces' share, which says little of a loosely held atom.", "The carriers' medians are weighted by the heat that each mode carries, and that of the free path needn't be the product of the other two. These medians follow whichever modes still carry the heat, so more scattering can raise them.", "Branches are counted from the lowest at each wavevector.", "The phonons' mesh has 486 wavevectors, and a listed mode's share of the heat is that of all its equivalent wavevectors together. The modes nearest Γ also stand for the longer waves that the mesh misses, so their shares, and those of the lowest frequencies, depend on the mesh. The four-phonon rates are sampled at random, so the lifetime and share of a mode that is scattered mostly that way can be far off.", "Tunnelling between branches is in the conductivity, and is left out of the shares of the heat and of the medians.", "The heat capacity and the diffusivity too are the vibrations' alone.", "Wavevectors q are in the reciprocal axes of the conventional cell.", "The remaining notes are on the crystal's structure and ground state.", "Without a U, the gap in r²SCAN+rVV10 of a compound with moments on an open d shell can be several times too narrow.", "r²SCAN+rVV10 can choose the wrong magnetic order, or give one to a crystal that really has none."], "caution": "Some of these results are doubtful; see the notes after them.", "structure": {"cell": {"a": 16.258, "b": 7.117, "c": 7.117}, "sites": [["Rb", "8d", 0.3657, 0, 0], ["Cu", "4a", 0, 0, 0], ["Br", "8d", 0.1555, 0, 0], ["Cl", "8f", 0, 0.2244, 0.2244]], "relaxed_in": "r²SCAN+rVV10", "starting_structure": "a measured one from the Crystallography Open Database"}, "values": {"conductivity_W_per_m_K": 0.83, "conductivity_by_axis_W_per_m_K": {"a": 0.52, "b": 0.96, "c": 0.99}, "isotopically_pure_conductivity_W_per_m_K": 0.83, "conductivity_in_100_nm_grains_W_per_m_K": 0.71, "conductivity_by_axis_within_one_100_nm_grain_W_per_m_K": {"a": 0.43, "b": 0.84, "c": 0.87}, "frequency_below_which_heat_is_carried_in_100_nm_grains_cm-1": {"50%": 34, "90%": 73}, "percent_of_heat_by_the_lowest_three_branches_in_100_nm_grains": 74, "lattice_thermal_diffusivity_mm2_per_s": 0.61, "isochoric_heat_capacity_MJ_per_m3_K": 1.36, "heat_carriers": {"median_free_path_nm": 10, "median_speed_km_per_s": 1.6, "median_lifetime_ps": 5.3, "percent_of_heat_capacity_that_carries_half_the_heat": 1.5}, "frequency_below_which_heat_is_carried_cm-1": {"50%": 31, "90%": 66}, "percent_of_heat_by_frequency_cm-1": {"0 to 20": 26, "20 to 40": 39, "40 to 60": 23, "60 to 80": 4, "80 to 100": 2, "100 to 120": 1, "over 120": 5}, "percent_of_heat_by_branch": {"1": 29, "2": 25, "3": 24, "4": 3, "5": 3, "6": 1, "7 to 42": 15}, "modes_that_carry_the_most_heat": [{"branch": 3, "at": "q = (1/3, 1/9, 1/9)", "equivalent_wavevectors": 8, "frequency_cm-1": 26, "speed_km_per_s": 2.4, "lifetime_ps": 11, "percent_of_heat": 2.2}, {"branch": 3, "at": "q = (0, 1/9, 1/9)", "equivalent_wavevectors": 4, "frequency_cm-1": 22, "speed_km_per_s": 2.9, "lifetime_ps": 14, "percent_of_heat": 2.0}, {"branch": 1, "at": "q = (1/3, 0, 1/9)", "equivalent_wavevectors": 4, "frequency_cm-1": 11, "speed_km_per_s": 1.6, "lifetime_ps": 34, "percent_of_heat": 1.8}, {"branch": 1, "at": "q = (1/3, 0, 0)", "equivalent_wavevectors": 2, "frequency_cm-1": 6, "speed_km_per_s": 0.79, "lifetime_ps": 200, "percent_of_heat": 1.6}, {"branch": 3, "at": "q = (1/3, 0, 1/9)", "equivalent_wavevectors": 4, "frequency_cm-1": 24, "speed_km_per_s": 2.8, "lifetime_ps": 10, "percent_of_heat": 1.6}, {"branch": 3, "at": "q = (1/3, 1/9, 0)", "equivalent_wavevectors": 4, "frequency_cm-1": 24, "speed_km_per_s": 2.8, "lifetime_ps": 10, "percent_of_heat": 1.6}, {"branch": 1, "at": "q = (1/3, 1/9, 0)", "equivalent_wavevectors": 4, "frequency_cm-1": 11, "speed_km_per_s": 1.6, "lifetime_ps": 32, "percent_of_heat": 1.6}, {"branch": 2, "at": "q = (2/3, 1/9, 1/9)", "equivalent_wavevectors": 8, "frequency_cm-1": 23, "speed_km_per_s": 2.4, "lifetime_ps": 9.1, "percent_of_heat": 1.4}], "heat_capacity_weighted_anharmonic_linewidth_percent_of_frequency": 5.5, "that_linewidth_without_four_phonon_scattering_percent": 3.7, "cubic_forces_at_classical_thermal_displacements_percent_of_harmonic": 26, "four_phonon_percent_of_heat_carrying_phonons_scattering": 18, "tunnelling_percent_of_conductivity": 15}, "ground_state": {"method": "r²SCAN+rVV10", "program": "dft", "energy_above_hull_meV_per_atom": 0, "magnetic_order": "antiferromagnetic", "kind_of_order_is_decided_in_this_method": false}, "notes_on_the_results": {"notes": ["The conductivity would be 23% higher without four-phonon scattering, and 1% higher in the relaxation-time approximation.", "Our own correction for the longest sound waves, which phono3py's mesh samples poorly, gives 9% of the conductivity.", "The grains' walls are taken to scatter every phonon. The conductivity in grains includes 0.13 W/(m K) of tunnelling, which was calculated again with the walls' scattering added to the modes' widths. The values by axis within one grain include tunnelling.", "Tunnelling isn't calculated again for the mean values without four-phonon scattering and with one isotope of each element, but is held at 0.13 W/(m K).", "By the fitted force constants, the lowest optical mode at Γ is 49 cm⁻¹, moving the atoms mostly along b, with 52% of its kinetic energy on Rb and 46% on Br; and the lowest mode of the waves that double the cell, at the zone-boundary point q = (1, 0, 0), is 12 cm⁻¹, with 36% of its kinetic energy on Rb, 35% on Br, 15% on Cl and 13% on Cu. Under 40 cm⁻¹ the fit can be off by tens of cm⁻¹, and can hide a weak instability. A mode can be low because its atoms are heavy, so these shares needn't show which atom is held most loosely.", "At 300 K its phonons are strongly damped. Heat then also shifts their frequencies, which is left out, and can change the value by a third or more.", "In its harmonic spectrum, by frozen waves, a mode at Γ or on the zone's boundary is too soft, beside the calculation's noise, to be sure of its frequency or that it's real.", "The remaining notes are on the crystal's structure and ground state.", "The magnetic order is undecided, since the lowest states are too close to rank with confidence.", "The gap depends on the order: in r²SCAN+rVV10 and on the same k-points, another state, with a net moment of 1.0 μB per formula unit, has a gap that is 0.06 eV narrower."]}, "run_times": {"this_property": ["Drawing of randomly displaced supercells: 2 s on 4 vCPUs (AMD EPYC).", "r²SCAN+rVV10 single point, 54 runs (spin-polarised): from 23 s (84 atoms, 2 k-points) to 3.4 min (140 atoms, 2×2×2 k-mesh) on 16 vCPUs, summing to 54 min.", "PBEsol+U single point, 2 runs (28 atoms, 18 k-points, spin-polarised): 29 to 42 s each on 4 vCPUs (AMD EPYC).", "PBEsol+U single point, 2 runs (28 atoms, spin-polarised): 20 s (60 k-points) and 27 s (64 k-points) on 16 vCPUs (AMD EPYC).", "PBEsol+U search for the lowest filling of the orbitals (28 atoms, 4 k-points, spin-polarised, light settings): 16 s on 4 vCPUs (AMD EPYC).", "PBEsol+U relaxation (28 atoms, 24 k-points, spin-polarised, 5 steps): 29 s on 16 vCPUs (AMD EPYC).", "PBEsol+U single point with band energies, 2 runs (28 atoms, 60 k-points, spin-polarised): 41 s (bands at 33 k-points) and 58 s (bands at 71 k-points) on 16 vCPUs (AMD EPYC).", "PBEsol+U DFPT permittivity and Born charges with their ground state (28 atoms, 60 k-points, further k-points of its own for the field's response, spin-polarised): 2.1 min on 16 vCPUs (AMD EPYC).", "phono3py and FourPhonon, phonon Boltzmann transport with three-phonon scattering and randomly sampled four-phonon processes, after a fit of force constants to given forces (14 atoms, 486 three-phonon q-points): 4.1 min on 16 vCPUs (AMD EPYC).", "Together these used 17 vCPU-hours."]}}